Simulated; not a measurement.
{"formula": "K3Pu(BO3)2", "space_group": "C2/m", "property": "relaxed structure and formation energy", "method": {"name": "r²SCAN+U (U = 1 eV on Pu)", "program": "dft", "known_error": "On 18 oxides and halides of Np and Pu in our tests, each left out of the fit of its elements' energies, it missed measured formation enthalpies by 0.04 eV per atom on average, but, partly against estimated enthalpies, it put some halides 0.05 to 0.27 too low."}, "notes": ["A learned potential took the relaxation's first steps, and DFT finished it. No distortion of lower symmetry was looked for, except any that an order of spins or orbitals brings, so the crystal may be unstable against one.", "The values with spin–orbit coupling rest on a further run, with no atom moved and the spins started along c. All the others leave it out.", "The hull is built from a list of measured and predicted phases of these elements, in the same method. Most of those were relaxed by a learned potential and then loosely by DFT, which in a few left the potential's cell as it was.", "The energies of the metals with a U, and of O₂, F₂ and Cl₂, each have a shift that is fitted to measured formation enthalpies.", "The density takes Pu's mass number as 244.", "A label such as K1 counts that element's sites, in the structure's order.", "The formation energy is relative to bcc K, Pu's fitted energy, α-rhombohedral B and O₂'s fitted energy.", "Our list of phases has no other structure of this formula, so none was compared.", "The moments on plutonium are the spins alone, without the orbital moment, which opposes the spin and is usually as large or larger. The real moments on plutonium, and their order, may be quite different, or they may vanish. With five 5f electrons plutonium's real moment is about 1 μB at most, and with six it is zero, so a larger spin here doesn't mean a larger real moment.", "Plutonium has no stable isotope, so this crystal is radioactive.", "The formation energy isn't corrected for spin–orbit coupling.", "In our tests on NpO₂ and PuO₂, the gap in r²SCAN+U was 0.9 to 1.4 eV too narrow (against the measured gaps in McCleskey et al., J. Appl. Phys. 113, 013515, 2013).", "With spin–orbit coupling a gap in r²SCAN+U is usually too narrow, so it needn't be nearer the real one than the gap without.", "r²SCAN+U can choose the wrong magnetic order, or give one to a crystal that really has none."], "caution": "Some of these results are doubtful; see the notes after them.", "values": {"formation_energy_eV_per_atom": -2.656, "energy_above_hull_meV_per_atom": 0, "band_gap_eV": 1.9, "gap_is_direct": false, "least_direct_gap_eV": 1.91, "density_g_per_cm3": 4.32, "volume_Å3_per_atom": 15.34, "magnetic_order": "ferromagnetic", "kind_of_order_is_decided_in_this_method": false, "net_moment_μB_per_formula_unit": 5.0, "band_gap_with_spin_orbit_eV": 1.45, "dimensions_of_bonding": 3, "is_polar": false, "nearest_neighbours_Å": {"B–O": 1.38, "Pu–O": 2.37, "K–O": 2.68}, "neighbours": {"K1": "6 O (4 at 2.68 and 2 at 2.76 Å)", "K2": "7 O at 2.80 to 3.11 Å [4 more O at 3.65 to 3.70 Å]", "Pu": "6 O at 2.37 Å [PuO₆ octahedron, angles 86 to 94°]", "B": "3 O (1 at 1.38 and 2 at 1.39 Å)", "O1": "1 B at 1.38 Å, 1 Pu at 2.37 Å and 4 K (1 at 2.76, 2 at 2.88 and 1 at 3.11 Å)", "O2": "1 B at 1.39 Å, 1 Pu at 2.37 Å and 3 K (1 at 2.68, 1 at 2.80 and 1 at 2.82 Å)"}, "shortest_distances_of_other_pairs_Å": {"K–B": 3.23, "K–Pu": 3.42, "K–K": 3.53}, "lowest_mixture_of_other_formulas": [{"formula": "K4B2O5", "space_group": "C2/c", "share_of_atoms": 0.458, "formation_energy_eV_per_atom": -2.307, "structure_is_by_analogy": true}, {"formula": "KBO2", "space_group": "R-3c", "share_of_atoms": 0.333, "formation_energy_eV_per_atom": -2.541, "structure_is_from": "the Materials Project"}, {"formula": "Pu2O3", "space_group": "Ia-3", "share_of_atoms": 0.208, "formation_energy_eV_per_atom": -3.512, "structure_is_from": "the Materials Project"}], "energy_above_that_mixture_meV_per_atom": -20}, "structure": {"cell": {"a": 9.664, "b": 5.613, "c": 6.835, "beta": 96.85}, "sites": [["K", "2a", 0, 0, 0], ["K", "4i", 0.3368, 0, 0.7605], ["Pu", "2c", 0, 0, 0.5], ["B", "4i", 0.3351, 0, 0.2877], ["O", "4i", 0.1979, 0, 0.3262], ["O", "8j", 0.0958, 0.2868, 0.7322]], "relaxed_in": "r²SCAN+U (U = 1 eV on Pu)", "before_relaxation": {"source": "a calculated one from the Alexandria database", "space_group": "P-3m1", "cell": {"a": 5.65, "c": 6.991}, "sites": [["K", "1a", 0, 0, 0], ["K", "2d", "1/3", "2/3", 0.2536], ["Pu", "1b", 0, 0, 0.5], ["B", "2d", "1/3", "2/3", 0.7078], ["O", "6i", 0.1907, 0.8093, 0.7075]]}}, "notes_on_the_results": {"notes": ["The lowest orders that were compared lie within 1 meV per magnetic atom of each other, so in this method the crystal would order only below about 10 K, if at all, unless other pairs of spins couple more strongly.", "The crystal's relaxation began in space group P-3m1 with 12 atoms in the primitive cell, and didn't keep that symmetry.", "Through its 6 O, Pu shares corners with 6 B. Through its 3 O, B shares corners with 3 Pu. That count leaves out K.", "The magnetic order is undecided, since the lowest states are too close to rank with confidence.", "The gap depends on the order: in r²SCAN+U and on the same k-points, another state, with opposed spins and no net moment, has a gap that is 0.08 eV wider.", "Occupations of the f shells' natural orbitals, out of 1 for each spin, with U = 1 eV on Pu: Pu, majority 1.00, 0.99 × 4, 0.07, 0.06 and minority 0.05, 0.04 × 2, 0.02 × 3, 0.00. These 5f orbitals are found without spin–orbit coupling, which would mix them, so the real states are combinations of them.", "The electrons with a U may settle in several states, and this is the lowest that a search found in this cell. The orbitals with a U have less symmetry than the starting structure, and the atoms were free to follow. An order of f orbitals can distort a crystal far more here than it really does.", "The band gap is indirect, from the zone-boundary point k = (0.5, 0.5, 0) to Γ. Both edges of the gap belong to the majority spin. The least direct gap within one spin lies at Γ. Here k is in the reciprocal axes of the conventional cell."]}, "run_times": {"relaxation_and_ground_state": ["The learned potential PET-OMat, first guess at the structure, which DFT may not use (12 atoms): 7 s on 4 vCPUs (AMD EPYC).", "r²SCAN+U single point, 14 runs (spin-polarised): from 24 s to 97 s (both of those: 12 atoms, 4×4×4 k-mesh) on 4 vCPUs (Intel Xeon), summing to 10 min.", "r²SCAN+U single point, 10 runs (spin-polarised): from 11 s (24 atoms, 32 k-points, light settings) to 44 s (24 atoms, 120 k-points) on 16 vCPUs, summing to 4.3 min.", "r²SCAN+U search for the lowest filling of the orbitals, 3 runs (12 atoms, 18 k-points, spin-polarised, light settings): 25 s to 2.4 min each on 4 vCPUs (Intel Xeon), summing to 4.4 min.", "r²SCAN+U relaxation, 6 runs (spin-polarised): from 20 s (12 atoms, 48 k-points, 2 steps) to 4.8 min (12 atoms, 4×4×4 k-mesh, 24 steps) on 16 vCPUs, summing to 14 min.", "r²SCAN+U single point with band energies, 2 runs (12 atoms, 240 k-points, spin-polarised): 37 s (bands at 15 k-points) and 54 s (bands at 87 k-points) on 16 vCPUs (Intel Xeon).", "r²SCAN+U single point with band energies (12 atoms, 36 k-points, bands at 13 k-points, spin-polarised): 73 s on 4 vCPUs (Intel Xeon).", "r²SCAN+U+SOC single point with band energies, 2 runs (12 atoms, 36 k-points): 59 s (bands at 13 k-points) and 2.5 min (with a search for the band edges over many further k-points) on 16 vCPUs (Intel Xeon).", "Together these used 7.3 vCPU-hours."]}}